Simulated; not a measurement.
{"formula": "CrF4", "space_group": "C2/c", "property": "Bader charges", "method": {"name": "r²SCAN+U+rVV10 (U = 1 eV on Cr), with Bader's analysis of the density", "program": "our DFT code", "known_error": "In our tests on over 100 crystals, our DFT code's and VASP's mean charges of an element differed by 0.01 e in the median, and by about 0.3 e at most, in perchlorates, where our DFT code's match a calculation with all the electrons."}, "notes": ["Sites are numbered by element in the order of the structure's list, and are given only where an element's atoms differ by 0.05 e or more.", "A Bader charge is not an oxidation state: in a salt it's usually smaller, and in an alloy it also counts how the atoms share the space.", "Our own script averages the atoms' charges, and gives any maximum of the density on a bond between two like atoms of a non-metal or metalloid to those atoms.", "The remaining notes are on the crystal's structure and ground state.", "In our tests on five chlorides and bromides, the gap in r²SCAN with a U was up to 1.5 eV too narrow. We have tested no fluoride, whose gap may be several eV too narrow.", "r²SCAN+U+rVV10 can choose the wrong magnetic order, or give one to a crystal that really has none."], "values": {"mean_charges_e": {"Cr": 2.32, "F": -0.58}, "charges_of_unlike_sites_e": {"F1": -0.66, "F2": -0.66, "F3": -0.5, "F4": -0.68, "F5": -0.66, "F6": -0.5, "F7": -0.66, "F8": -0.49, "F9": -0.49}, "mean_basin_volumes_Å3": {"Cr": 6.5, "F": 13.0}}, "structure": {"cell": {"a": 14.182, "b": 9.485, "c": 7.118, "beta": 102.51}, "sites": [["Cr", "8f", 0.0028, 0.2398, 0.4971], ["Cr", "8f", 0.1913, 0.4978, 0.6156], ["F", "4e", 0, 0.3174, 0.25], ["F", "4e", 0, 0.8222, 0.25], ["F", "8f", 0.0664, 0.1008, 0.103], ["F", "8f", 0.0669, 0.4106, 0.6058], ["F", "8f", 0.109, 0.3503, -0.0011], ["F", "8f", 0.1143, 0.1683, 0.5101], ["F", "8f", 0.1855, 0.4298, 0.3617], ["F", "8f", 0.2098, 0.0976, 0.8906], ["F", "8f", 0.2443, 0.346, 0.7133]], "relaxed_in": "r²SCAN+U+rVV10 (U = 1 eV on Cr)", "starting_structure": "a measured one from the Crystallography Open Database"}, "ground_state": {"method": "r²SCAN+U+rVV10", "program": "our DFT code", "energy_above_hull_meV_per_atom": 0, "magnetic_order": "antiferromagnetic"}, "notes_on_the_results": {"notes": ["The remaining notes are on the crystal's structure and ground state.", "Its volume ends 6% smaller than in the measured structure from which it began. The calculation leaves out thermal and zero-point expansion."]}, "run_times": {"this_property": ["Our DFT code, r²SCAN+U+rVV10 single point with Bader charges (40 atoms, 96 k-points, spin-polarised): 2.0 min on 16 vCPUs (AMD EPYC)."]}}